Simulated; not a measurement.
{"formula": "La4Pd3Zn", "space_group": "Pmm2", "property": "relaxed structure and formation energy", "method": {"name": "r²SCAN", "program": "dft", "known_error": "On alloys and other crystals with few anions or none in our tests, it missed measured formation enthalpies by 0.05 eV per atom and volumes by 1.5% on average. Its competing phases and elements may have used one too. Put on one zero, their energies agreed within 0.13 meV per atom in nine of ten, but about one magnetic run in fifty ended in another state."}, "notes": ["A learned potential took the relaxation's first steps, and DFT finished it. No distortion of lower symmetry was looked for, except any that an order of spins or orbitals brings, so the crystal may be unstable against one.", "The hull is built from a list of measured and predicted phases of these elements, in the same method. Most of those were relaxed by a learned potential and then loosely by DFT, which in a few left the potential's cell as it was.", "In our tests the cohesive energies of 22 transition metals missed by 0.4 eV per atom on average, and a compound carries its elements' errors in proportion.", "The states at the Fermi level are averaged over about 0.1 eV.", "A label such as La1 counts that element's sites, in the structure's order.", "Our list of phases has no other structure of this formula, so none was compared."], "structure": {"cell": {"a": 3.989, "b": 4.671, "c": 11.234}, "sites": [["La", "1a", 0, 0, 0], ["La", "1b", 0, 0.5, 0.281], ["La", "1c", 0.5, 0, 0.5065], ["La", "1d", 0.5, 0.5, 0.7677], ["Pd", "1a", 0, 0, 0.7224], ["Pd", "1b", 0, 0.5, 0.5507], ["Pd", "1c", 0.5, 0, 0.2106], ["Zn", "1d", 0.5, 0.5, 0.0661]], "relaxed_in": "r²SCAN", "before_relaxation": {"source": "a calculated one from the Alexandria database", "space_group": "Pmm2", "cell": {"a": 3.981, "b": 4.642, "c": 11.394}, "sites": [["La", "1a", 0, 0, 0], ["La", "1b", 0, 0.5, 0.2816], ["La", "1c", 0.5, 0, 0.5065], ["La", "1d", 0.5, 0.5, 0.7699], ["Pd", "1a", 0, 0, 0.7235], ["Pd", "1b", 0, 0.5, 0.5508], ["Pd", "1c", 0.5, 0, 0.214], ["Zn", "1d", 0.5, 0.5, 0.0659]]}}, "values": {"formation_energy_eV_per_atom": -0.7, "energy_above_hull_meV_per_atom": 15, "cohesive_energy_eV_per_atom": 4.39, "band_gap_eV": 0.0, "states_at_fermi_level_per_eV_per_atom": 0.78, "unenhanced_sommerfeld_coefficient_mJ_per_K2_per_mol_of_atoms": 1.83, "density_g_per_cm3": 7.46, "volume_Å3_per_atom": 26.16, "magnetic_order": "none", "dimensions_of_bonding": 3, "is_polar": true, "nearest_neighbours_Å": {"Pd–Zn": 2.84, "La–Pd": 3.03, "Pd–Pd": 3.03}, "neighbours": {"La1": "3 Pd (2 at 3.09 and 1 at 3.12 Å), 4 Zn at 3.16 Å and 8 La (2 at 3.93, 2 at 3.99 and 4 at 4.03 Å)", "La2": "5 Pd (1 at 3.03 and 4 at 3.17 Å), 2 Zn at 3.13 Å and 8 La (2 at 3.93, 4 at 3.98 and 2 at 3.99 Å)", "La3": "7 Pd (4 at 3.11, 2 at 3.14 and 1 at 3.32 Å) and 8 La (2 at 3.75, 4 at 3.98 and 2 at 3.99 Å)", "La4": "6 Pd (4 at 3.11 and 2 at 3.15 Å), 1 Zn at 3.35 Å and 8 La (2 at 3.75, 2 at 3.99 and 4 at 4.03 Å)", "Pd1 and Pd2": "2 Pd at 3.03 Å and 7 La at 3.03 to 3.15 Å", "Pd3": "2 Zn at 2.84 Å and 7 La (2 at 3.09, 4 at 3.17 and 1 at 3.32 Å)", "Zn": "2 Pd at 2.84 Å (110° apart) and 7 La (2 at 3.13, 4 at 3.16 and 1 at 3.35 Å)"}, "shortest_distances_of_other_pairs_Å": {"Zn–Zn": 3.99}, "lowest_mixture_of_other_formulas": [{"formula": "LaPd", "space_group": "Cmcm", "share_of_atoms": 0.75, "formation_energy_eV_per_atom": -0.844, "structure_is_from": "the Materials Project"}, {"formula": "LaZn", "space_group": "Pm-3m", "share_of_atoms": 0.25, "formation_energy_eV_per_atom": -0.329, "structure_is_from": "the Materials Project"}], "energy_above_that_mixture_meV_per_atom": 15}, "notes_on_the_results": {"notes": ["The formation energy is relative to double hcp La, fcc Pd (ferromagnetic in r²SCAN, unlike the real metal; the moments lower it by about 10 meV per atom) and hcp Zn.", "The relaxed crystal is itself among the listed phases, one from Alexandria.", "No lower state came from starting with parallel or opposed spins."]}, "run_times": {"relaxation_and_ground_state": ["The learned potential PET-MAD, first guess at the structure, which DFT may not use (8 atoms): 13 s on 4 vCPUs (AMD EPYC).", "r²SCAN single point, 14 runs (8 atoms): from 20 s (180 k-points, light settings) to 56 s (180 k-points, spin-polarised, light settings) on 4 vCPUs (AMD EPYC), summing to 11 min.", "r²SCAN relaxation (8 atoms, 192 k-points, 5 steps): 19 s on 16 vCPUs (AMD EPYC).", "r²SCAN single point with band energies (8 atoms, 210 k-points, bands at 210 k-points): 28 s on 16 vCPUs (AMD EPYC).", "Together these used 57 vCPU-minutes."]}}